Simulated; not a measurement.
{"property": "binding of a point defect to a dislocation", "host": "GaN", "host_structure": "wurtzite", "dislocation": "threading mixed (a+c) dislocation", "burgers_vector": "1/3⟨11-23⟩, 6.08 Å long", "line": "[0001]", "glide_plane": "{1-100}", "form": "a bonding from a further search, split or spread over 8 Å", "defect": "Mg in place of Ga", "series": ["Substitutes for Ga, and its vacancy, at the threading mixed (a+c) dislocation in GaN, by defect", "Mg in place of Ga at the dislocations of GaN, by dislocation"], "definition": "The defect's energy in the perfect crystal less that at its best place found at the core, each over the same cell without it, so that a positive value means attraction. The defect is defined by the atoms added and removed, and may take any shape. The main value has the Fermi level at the middle of each method's own gap, and on each side the charge that HSE06 makes stable there, among those found. The cores' own bands keep their filling.", "cell": "A periodic cell of 672 atoms, 10.4 Å long along the line, has two straight dislocations of opposite sign. Each lies 17 Å from the nearest other, and the cell was strained to cancel its mean stress, except along the line. One dislocation takes the defect.", "method": "Plane-wave PAW DFT in our DFT code, at 0 K, with no vibrations or spin–orbit coupling. Every run has a cutoff of 330 eV (the middle of its fade, and below the program's default for many elements) and Gaussian smearing of 0.01 eV. r²SCAN relaxed the structures, at its own lattice. The values in HSE06 and a dielectric-dependent r²SCAN hybrid (18.4% exact exchange, which is 1/ε∞ in r²SCAN) are single points on those. Each supercell's energy follows our DFT code's search for lower electronic states, magnetic ones included. The reference is a perfect supercell of 672 atoms with the same length along the line. Forces are under 0.02 eV/Å, at the k-point (¼, ¼, ¼). Charged cells have Kumagai and Oba's correction, with r²SCAN's static permittivity (a mean of 9.9), and the two cells are aligned by the potential at the atoms farthest from the cores. A charge counts only where our own test finds its carriers bound to the defect, and not spread through the cell or along a core. A carrier that only a hybrid's own relaxation would trap is missed.", "search": "At the core the learned potential PET-MAD made 64 relaxations, from unlike sites and from random leaps. At each charge of the main search another learned potential relaxed 44 starts. DFT relaxed 17 structures: the lowest of those and some sites picked for their strain or bonding, and at other charges its own lowest and some with a bond opened. The perfect crystal was searched likewise, with 4 in DFT.", "known_errors": "This kind of calculation missed its small check against measurements. In Si, r²SCAN binds neutral O 44% and neutral B 90% more strongly than measured, and neutral Au 53% more weakly, though measurements average over sites. A weaker check of sites, mostly against images of nitride alloys, passed with 9 of 10: in eight cases in GaN, AlN and diamond (four from one experiment) r²SCAN puts the solute on the observed side of the core, as its size alone would, and in GaN it picks the dislocation that gathers more Al, but not the one that gathers more Mg. Binding energies in other hosts, and the charge levels, are unchecked. In 15 repeats, a cell with 1.8 times the atoms changed r²SCAN's binding by 0.025 eV (3%) on average, and by up to 0.08 eV (20%) for a charged dopant in GaAs. In 5, a longer line changed it by 0.016 eV (1%) on average. In 29 random cases, two searches from different seeds, one twice as wide and neither with exchanges of atoms, gave main values within 0.05 eV in 25. For a vacancy and an interstitial in SiC they differed by 0.6 and 0.7 eV (19 and 66%). In 6 cases the energy at some charge differed by over 0.1 eV, so the other charges and the levels are less sure. On 67 bindings in 14 semiconductors, r²SCAN in VASP differed by 0.024 eV (2%) on average, and at most by 0.18 eV (43%), for Cu in InP. That leaves out five in which VASP ended in another spin state, and those in which it gave no value. In 58 tests of r²SCAN, PBEsol and RPBE on small cells, these settings gave forces within 0.5% of those at 600 eV with the default cores.", "doubts": ["Some of these results are doubtful; see the notes after them."], "charge": {"at_the_core": -1, "in_the_perfect_crystal": -1}, "binding_energy_eV": {"r²SCAN": 0.94, "HSE06": 0.97, "dielectric-dependent r²SCAN hybrid": 1.02}, "by_charge": {"+3": {"r²SCAN at the core": "leaves holes in a band", "r²SCAN in the perfect crystal": "not calculated"}, "+1": {"r²SCAN at the core": "5 N at 2.06–2.51 Å, 0.0 μB", "r²SCAN in the perfect crystal": "leaves holes in a band"}, "0": {"r²SCAN at the core": "4 N at 2.09–2.29 Å, 1.0 μB", "r²SCAN in the perfect crystal": "4 N at 2.04–2.05 Å, 1.0 μB", "binding_eV": {"r²SCAN": 1.65, "HSE06": 2.08}}, "−1": {"r²SCAN at the core": "4 N at 2.11–2.36 Å, 0.0 μB", "r²SCAN in the perfect crystal": "4 N at 2.04–2.05 Å, 0.0 μB", "binding_eV": {"r²SCAN": 0.94, "HSE06": 0.97}}}, "charge_levels": {"about": "Transitions between the charges that count, in eV above the perfect crystal's valence edge, so with no shallow, hydrogen-like ones. HSE06 has only the charges that r²SCAN makes stable, or nearly so, in or near its gap, at the core or in the crystal. The core's are given only within the window in which the clean core stays neutral, as judged by the clean array's bands and by opening or forming a bond to trap two carriers, with like trials of one.", "r²SCAN": {"crystal's_gap": 2.37, "in_the_perfect_crystal": {"0/−1": 0.07}, "at_the_core": {"+1/−1": 0.79}}, "HSE06": {"crystal's_gap": 3.21, "in_the_perfect_crystal": {"0/−1": 0.11}, "at_the_core": {"+1/−1": 1.39}}}, "by_place": {"about": "r²SCAN's binding at each unlike place that it relaxed, with the charge −1 there and in the perfect crystal.", "columns": ["x from the core's middle (Å)", "y", "the clean site's volume (% over the crystal's)", "nearest atoms", "binding (eV)"], "rows": [[0.4, -3.8, 16.0, "4 N at 2.11–2.36 Å", 0.94], [2.1, -3.0, 10.3, "4 N at 2.05–2.35 Å", 0.89], [-1.3, -3.0, 9.9, "4 N at 2.09–2.26 Å", 0.73], [0.3, 4.2, 8.5, "3 N at 1.97–2.03 Å", 0.54], [1.8, 5.1, -7.8, "4 N at 2.00–2.06 Å", 0.26], [-9.2, 9.7, 0.1, "4 N at 2.03–2.05 Å", 0.03, "between the dislocations"]]}, "structures_in_r²SCAN": {"about": "Of the main states. Atoms are given in Å from the guest, with z along the line, and at the core y normal to {1-100}. The crystal's nearest neighbours are 1.95 Å apart. A Löwdin charge depends on its basis, and suits only a comparison of the two places.", "clean_core": {"period_ang": 5.18, "in_5.18_ang_of_line": {"rings_of_3_4_5_or_7_atoms": {"4": 2}, "atoms_without_their_four_usual_neighbours": {"Ga bonded to 3 N": 2, "N bonded to 3 Ga": 2}}, "shortest_and_longest_bonds_ang": {"Ga–N": [1.84, 2.31]}, "least_and_greatest_bond_angle_deg": [81, 143]}, "at_the_core": {"ang_from_the_core's_middle": 3.9, "side": "away from the extra half-plane (stretched)", "clean_site's_Voronoi_volume_percent_over_the_crystal's": 16.0, "clean_site's_neighbours": {"N": 3}, "electron's_potential_energy_at_the_clean_site_over_the_far_atoms'_eV": -0.47, "nearest_atoms": "4 N at 2.11–2.36 Å", "ang_off_its_site": 0.13, "host_atoms_that_moved_over_0.3_bonds": 0, "Lowdin_charge_e": 1.62, "moment_added_to_the_cell_muB": 0.0, "charge_correction_eV": 0.05, "atoms": ["Mg 0.00 0.00 0.00", "N 0.04 -2.02 -0.59", "N 0.10 -0.02 2.11", "N 1.93 0.89 -0.01", "N -1.88 0.84 -1.15", "Ga 1.97 0.87 -1.91", "Ga -1.75 0.77 2.18", "N -0.06 -0.08 -3.16", "Ga -0.03 -1.96 -2.53", "Ga 0.00 -1.91 2.63", "Ga -1.60 -2.93 -0.14", "Ga 1.58 -2.95 0.23", "Ga -3.38 -0.13 -0.50", "Ga 3.38 -0.21 0.60"]}, "in_the_perfect_crystal": {"nearest_atoms": "4 N at 2.04–2.05 Å", "ang_off_its_site": 0.03, "host_atoms_that_moved_over_0.3_bonds": 0, "Lowdin_charge_e": 1.64, "moment_added_to_the_cell_muB": 0.0, "charge_correction_eV": 0.05, "atoms": ["Mg 0.00 0.00 0.00", "N 0.00 1.93 -0.65", "N 1.67 -0.97 -0.65", "N -1.67 -0.97 -0.65", "N 0.00 0.00 2.05", "Ga 0.00 1.85 -2.56", "Ga 1.60 -0.92 -2.56", "Ga -1.60 -0.92 -2.56", "Ga -1.58 2.76 0.01", "Ga 1.58 2.76 0.01", "Ga 3.18 -0.01 0.01", "Ga -3.18 -0.01 0.01", "Ga -1.60 -2.75 0.01", "Ga 1.60 -2.75 0.01", "Ga 0.00 1.82 2.61", "Ga 1.58 -0.91 2.61", "Ga -1.58 -0.91 2.61", "N 0.00 0.00 -3.20"]}}, "notes_on_the_results": {"doubts": ["r²SCAN binds neutral Mg 23% more strongly to the edge's 5/7 core than to the mixed core, but an atom probe found about 16 times more Mg at a mixed dislocation than at an edge one (Yi et al., 2020, with one of each). That Mg had diffused along the cores, so their diffusivities count too."]}, "run_times": ["r²SCAN relaxation of the host alone in the dipole's cell, with a search for lower electronic states, in our DFT code (672 atoms): 1,044 s on 32 vCPUs (AMD EPYC).", "a search of a defect's sites and shapes, with the learned potential PET-MAD, 2 runs (672 atoms): 296 to 382 s each on 16 vCPUs (AMD EPYC).", "r²SCAN relaxation of the defect in the dipole's cell, with a search for lower electronic states, in our DFT code, 14 runs (672 atoms): 954 to 6,705 s each on 32 vCPUs (AMD EPYC).", "relaxations with a learned potential, and not DFT, 7 runs (672 atoms): 7 to 20 s each on one shared H100.", "r²SCAN relaxation of the defect in the dipole's cell, with a search for lower electronic states, in our DFT code, 3 runs (672 atoms): 141 to 227 s each on one H100.", "r²SCAN relaxation of the host after the guest has left, in the dipole's cell, with a search for lower electronic states, in our DFT code, 3 runs (672 atoms): 1,114 to 3,952 s each on 32 vCPUs (AMD EPYC, Intel Xeon).", "HSE06 single point of the defect in the dipole's cell, with a search for lower electronic states, in our DFT code, 2 runs (672 atoms): 85 to 133 s each on one H200.", "HSE06 single point of the host alone in the dipole's cell, with a search for lower electronic states, in our DFT code (672 atoms): 86 s on one H100.", "HSE06 single point of the defect in the dipole's cell, with a search for lower electronic states, in our DFT code (672 atoms): 99 s on one H100.", "r²SCAN relaxation of carriers that the clean core traps, in the dipole's cell, with a search for lower electronic states, in our DFT code, 10 runs (672 atoms): 954 to 6,471 s each on 32 vCPUs (AMD EPYC, Intel Xeon).", "HSE06 single point of carriers that the clean core traps, in the dipole's cell, with a search for lower electronic states, in our DFT code, which lacked memory, which ended unfinished: 1,293 s on 60 vCPUs (Intel Xeon).", "HSE06 single point of carriers that the clean core traps, in the dipole's cell, with a search for lower electronic states, in our DFT code (672 atoms): 4,823 s on 32 vCPUs (Intel Xeon).", "dielectric-dependent r²SCAN hybrid single point of the defect in the dipole's cell, with a search for lower electronic states, in our DFT code (672 atoms): 111 s on one H200.", "dielectric-dependent r²SCAN hybrid single point of the host alone in the dipole's cell, with a search for lower electronic states, in our DFT code (672 atoms): 103 s on one H200.", "r²SCAN relaxation of the host alone in the perfect supercell, with a search for lower electronic states, in our DFT code (672 atoms): 531 s on 32 vCPUs (AMD EPYC).", "r²SCAN relaxation of the defect in the perfect supercell, with a search for lower electronic states, in our DFT code, 4 runs (672 atoms): 690 to 1,474 s each on 32 vCPUs (AMD EPYC).", "HSE06 single point of the defect in the perfect supercell, with a search for lower electronic states, in our DFT code (672 atoms): 110 s on one H100.", "HSE06 single point of the host alone in the perfect supercell, with a search for lower electronic states, in our DFT code (672 atoms): 81 s on one H100.", "HSE06 single point of the defect in the perfect supercell, with a search for lower electronic states, in our DFT code (672 atoms): 88 s on one H200.", "dielectric-dependent r²SCAN hybrid single point of the defect in the perfect supercell, with a search for lower electronic states, in our DFT code (672 atoms): 106 s on one H200.", "dielectric-dependent r²SCAN hybrid single point of the host alone in the perfect supercell, with a search for lower electronic states, in our DFT code (672 atoms): 99 s on one H200."]}